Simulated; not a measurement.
{"series": "Guests put into the same voids of amorphous Ni₅₅W₄₅, in which only the guest changes", "guest": "Hf", "host": "amorphous Ni₅₅W₄₅", "what": "One extra Hf atom, put in turn into each cell's roomiest void and the roomiest that lies 4.5 Å or more from that, and the lowest way that was found out of the place in which it comes to rest. That can be the site of a host atom, which it has pushed away. These are single hops, often uphill or with neighbours moving too, and not a path across the film.", "method": "Plane-wave PAW DFT in our DFT code, in neutral cells at the host's own lattice, with a Gaussian smearing of 0.1 eV and no vibrational terms. r²SCAN relaxed the atoms to about 0.025 eV/Å, and ran climbing-image elastic bands to 0.06, at the one k-point (¼, ¼, ¼) and without the program's default test that a top has only one unstable direction. Its energies are single points with a search for lower electronic states, on a shifted 2×2×2 mesh, with a smooth cutoff centred on 510 eV, and are extrapolated to no smearing. PBEsol and RPBE have the same structures, scaled to the host's volume in that functional, with no relaxation or search of their own, so a very low barrier can come out negative. They start from r²SCAN's state, or for a foreign guest from V to Ni afresh, with a moment on it.", "search": "The learned potential PET-MAD-S 1.6 let the guest fall, up to six times, to any lower state that it found within 2 Å or behind a barrier under 0.3 eV. It then pulled it in up to 16 directions until it rested in a well 2 Å or more away, and relaxed up to six of those paths. r²SCAN ran up to four of the lowest. From r²SCAN's start, another learned potential then made bands to up to 32 points around the guest, and r²SCAN ran up to three of the lowest. Where r²SCAN met a lower start, both searches proposed again from there, for up to six rounds in all. r²SCAN's lowest band from the last start that moves the guest 1.8 Å or more is given, with any that ends in a well preferred. In 3 of the voids a like guest's result pointed to a much lower path or site, so its path, or its whole structure with this guest in its place, was tried too, with more rounds from any lower start. ", "definitions": "The solution energy is the cell's with the guest, less the host's and that of an atom of the guest's element. Where the host relaxed to a lower state once the guest was taken out, that state is the reference (host_settled_by_eV). The barrier is the path's top over its start, and the top over the element is the sum of those two. Any settling of the glass along the path counts in its top and end. An element's reference is its crystal, relaxed in each functional: hexagonal close-packed Hf. A rate is (kT/h) exp(−barrier/kT), with that prefactor assumed, for a guest that is already at the start. It ignores the hop back, and so is no rate of diffusion. Neighbours lie within 0.45 Å of the sum of the two covalent radii. Charges and volumes are Bader's, and are null where the program warned of unstable basins at or beside the guest, and for Be, whose charges proved erratic. Moments are Hirshfeld's, and in a host that is otherwise no magnet a small one on the cell alone may be an artefact. atoms_near lists those within 3.6 Å of the guest, by their x, y and z from it in Å. band is at the one k-point, and gives each image's distance of the guest from its start in Å, and its energy in eV. Of the other bands, an unfinished one was usually stopped as too high, so its top is no saddle, and one to no well ends under 0.05 eV below its top. band's_warnings are the program's own codes. estimated_change_at_a_relaxed_volume_eV comes from the pressures and the bulk modulus, and isn't included in any value.", "lab_check": "This missed its check. In 16 scored cases in glasses of metals alone, the main method's mean barrier was on average 48% from the measured activation energy of diffusion (Hahn et al., 1987; Dörner and Mehrer, 1991; Sharma et al., 1994; Faupel et al., 2003; Rigoni et al., 2024), and too low in all, where our mark was 20%. So these single hops' barriers and rates shouldn't be taken for those of long-range diffusion. Changes between guests in one glass were off by a mean of 0.18 eV, or 65% of their measured size, and 8 of the 8 over 0.3 eV had the right sign. Ag's mean barrier in CuZr was 32% over a doubtful measurement that we had set aside beforehand. No solution energy was checked.", "known_errors": "Sites differ, so in nitrides and carbides a case's mean solution energy has a standard error of about 0.24 eV (34% of its typical size), and its mean barrier one of 0.23 eV (18%). In other hosts those are 0.16 eV (26%) and 0.18 eV (16%). A missed path leaves a barrier too high, and a missed site leaves a solution energy too high and usually its barrier too low. A settling of the glass that no run exposed counts as binding, and leaves a solution energy too low. The later rounds of the search lowered the first round's top by over 0.1 eV in 161 of 791 voids. In 5% of hops the motion across the top is chiefly the host's, so the barrier of the guest's own step may differ. In 15 cases, a search twice as hard from another seed moved 90 solution energies by a mean of 0.24 eV (31% of their mean size): 22 down and 14 up by over 0.1 eV, and at worst by 2.0. It moved 88 barriers by a mean of 0.29 eV (22% of their mean size): 22 down and 24 up by over 0.1 eV, and at worst by 2.5. It moved those 15 cases' mean barriers by a mean of 0.16 eV (12% of their mean size). Going from the one k-point to the mesh moved 1309 barriers of voids and vacancies by a mean of 0.05 eV (5% of their mean size), and a 3×3×3 mesh then moved 16 voids' barriers by a mean of 0.02 eV (1% of their mean size). VASP's r²SCAN, on the same structures, differed from 23 barriers by a mean of 0.005 eV (0.5% of their mean size). The test of a top's order left 13 voids' barriers unchanged, 12 of them in metallic glasses. Three more, in trial cells of nitrides, gave no comparison, as the repeat found a lower start. No larger cell was tried.", "the_host": {"cells": "3 periodic cells with no surface, chosen from four or five for a low energy and no strong Bragg peak, though so small a cell can be partly ordered or demixed. Learned potentials quenched them from the melt (NEP89, under 1 GPa, at about 2 and 30 K/ps; PET-MAD-S 1.6 at about 60 K/ps). The learned PET-MAD-S 1.6 annealed each briefly and kept whichever of 520 or more local disturbances, swaps of unlike atoms among them, lowered it, and r²SCAN relaxed it to about zero stress. Such a glass can still settle further, and a deposited film can be more porous, less pure or crystalline.", "atoms_in_a_cell": {"Ni": 55, "W": 45}, "in_r²SCAN_without_spin": {"density_g_cm3": 14.75, "one_cell's_rough_bulk_modulus_GPa": 280, "states_at_the_Fermi_level_per_eV_and_atom": 0.85, "mean_Bader_charges_e": {"Ni": -0.38, "W": 0.46}}}, "over_the_voids": {"solution_energy_eV": {"count": 6, "mean": {"r²SCAN": -0.44, "PBEsol": -0.45, "RPBE": -0.41}, "r²SCAN's_range": [-1.16], "r²SCAN's_standard_error": 0.38, "methods'_agreement_beyond_0.05_eV": {"on_each_member's_sign": {"agree": 6, "disagree": 0}, "on_each_pair's_order": {"agree": 14, "disagree": 0, "too_close_to_tell": 1}}}, "barrier_eV": {"count": 6, "mean": {"r²SCAN": 2.73, "PBEsol": 2.76, "RPBE": 2.51}, "r²SCAN's_range": [3.95], "r²SCAN's_standard_error": 0.39, "methods'_agreement_beyond_0.05_eV": {"on_each_member's_sign": {"agree": 6, "disagree": 0}, "on_each_pair's_order": {"agree": 14, "disagree": 0, "too_close_to_tell": 1}}}, "top_over_the_element_eV": {"count": 6, "mean": {"r²SCAN": 2.29, "PBEsol": 2.31, "RPBE": 2.1}, "r²SCAN's_range": [1.93, 2.79], "r²SCAN's_standard_error": 0.14, "methods'_agreement_beyond_0.05_eV": {"on_each_member's_sign": {"agree": 6, "disagree": 0}, "on_each_pair's_order": {"agree": 11, "disagree": 2, "too_close_to_tell": 2}}}}, "voids": [{"cell": 1, "took_the_site_of_a_host_atom": "Ni", "solution_energy_eV": {"r²SCAN": -0.92, "PBEsol": -1.03, "RPBE": -0.88}, "barrier_eV": {"r²SCAN": 2.85, "PBEsol": 2.94, "RPBE": 2.75}, "top_over_the_element_eV": {"r²SCAN": 1.93, "PBEsol": 1.91, "RPBE": 1.87}, "end_over_start_eV": {"r²SCAN": -0.39, "PBEsol": -0.32, "RPBE": -0.34}, "log10_of_the_hop's_rate_per_s": {"100 °C": {"r²SCAN": -25.6, "PBEsol": -26.8, "RPBE": -24.2, "spread": 2.6}, "400 °C": {"r²SCAN": -8.2, "PBEsol": -8.9, "RPBE": -7.4, "spread": 1.5}}, "in_r²SCAN": {"start's_distance_from_the_void_Å": 1.9, "at_the_start": {"neighbours": {"Ni": {"count": 7, "shortest_Å": 2.46, "mean_Å": 2.75}, "W": {"count": 8, "shortest_Å": 2.71, "mean_Å": 3.05}}, "charge_e": 1.46, "volume_Å³": 12.6, "moment_μB": 0.0}, "host_atoms_displaced_over_1_Å_at_the_start": {"Ni": 4, "W": 1}, "rise_in_the_cell's_pressure_on_insertion_GPa": 3.8, "estimated_change_at_a_relaxed_volume_eV": {"solution_energy": -0.21, "barrier": -0.14}, "at_the_top": {"neighbours": {"Ni": {"count": 8, "shortest_Å": 2.38, "mean_Å": 2.66}, "W": {"count": 6, "shortest_Å": 2.82, "mean_Å": 3.0}}, "charge_e": 1.49, "volume_Å³": 12.0, "moment_μB": 0.0, "atoms_near": "Ni 0.95 1.10 -1.89; Ni -0.36 -1.24 2.05; Ni -1.01 2.22 -0.57; Ni -2.11 -1.43 -0.19; Ni 2.57 0.26 -0.27; Ni 1.84 -1.60 1.01; W -0.12 -2.79 -0.34; W 1.25 2.56 0.51; W -1.54 0.08 -2.45; W -0.80 1.28 2.50; Ni 0.82 -1.28 -2.54; W 1.92 0.63 2.33; Ni -2.63 -0.29 1.88; W -3.28 0.71 -0.31"}, "moving_most_across_the_top": "W, 5.3 Å from the guest", "at_the_end": {"neighbours": {"Ni": {"count": 10, "shortest_Å": 2.48, "mean_Å": 2.67}, "W": {"count": 7, "shortest_Å": 3.08, "mean_Å": 3.41}}, "charge_e": 1.66, "volume_Å³": 12.3, "moment_μB": 0.0}, "jump_Å": 2.88, "neighbours_left_behind": 7, "other_atoms_that_moved_over_1_Å": ["W 2.9", "Ni 2.9", "W 2.7"], "band": [[0.0, 0.0], [0.2, 0.45], [0.5, 1.85], [0.9, 2.57], [1.2, 2.82], [1.5, 2.99], [1.8, 2.54], [2.1, 1.51], [2.5, 0.56], [2.8, -0.13], [2.9, -0.36]], "other_bands'_tops_eV": ["3.04", "4.86 (unfinished)"], "moved_with_spin": false, "rise_in_the_cell's_pressure_from_start_to_top_GPa": 1.11}}, {"cell": 1, "took_the_site_of_a_host_atom": "W", "solution_energy_eV": {"r²SCAN": -0.28, "PBEsol": -0.33, "RPBE": -0.24}, "barrier_eV": {"r²SCAN": 2.79, "PBEsol": 2.78, "RPBE": 2.59}, "top_over_the_element_eV": {"r²SCAN": 2.51, "PBEsol": 2.45, "RPBE": 2.35}, "end_over_start_eV": {"r²SCAN": 2.66, "PBEsol": 2.68, "RPBE": 2.49}, "log10_of_the_hop's_rate_per_s": {"100 °C": {"r²SCAN": -24.8, "PBEsol": -24.7, "RPBE": -22.0, "spread": 2.8}, "400 °C": {"r²SCAN": -7.7, "PBEsol": -7.7, "RPBE": -6.2, "spread": 1.5}}, "in_r²SCAN": {"start's_distance_from_the_void_Å": 1.8, "at_the_start": {"neighbours": {"Ni": {"count": 5, "shortest_Å": 2.47, "mean_Å": 2.79}, "W": {"count": 10, "shortest_Å": 2.79, "mean_Å": 3.04}}, "charge_e": 1.48, "volume_Å³": 12.7, "moment_μB": 0.0}, "host_atoms_displaced_over_1_Å_at_the_start": {"Ni": 1, "W": 1}, "rise_in_the_cell's_pressure_on_insertion_GPa": 4.15, "estimated_change_at_a_relaxed_volume_eV": {"solution_energy": -0.25, "barrier": -0.24}, "at_the_top": {"neighbours": {"Ni": {"count": 4, "shortest_Å": 2.56, "mean_Å": 3.0}, "W": {"count": 10, "shortest_Å": 2.77, "mean_Å": 3.15}}, "charge_e": 1.45, "volume_Å³": 14.4, "moment_μB": 0.0, "atoms_near": "Ni 0.82 -1.21 -2.11; W -1.06 -1.40 2.14; W 0.69 0.89 2.59; Ni -1.47 0.07 -2.44; W -1.49 -2.07 -1.28; W 1.30 2.52 0.29; W 1.97 1.11 -1.96; W -0.48 2.44 -1.85; Ni -0.32 -3.18 0.59; Ni -2.68 1.68 -1.02; W -3.33 -0.50 0.01; W 1.59 -1.91 2.33; W 2.00 -2.96 -0.30"}, "moving_most_across_the_top": "the guest", "at_the_end": {"neighbours": {"Ni": {"count": 4, "shortest_Å": 2.74, "mean_Å": 2.88}, "W": {"count": 9, "shortest_Å": 2.79, "mean_Å": 3.0}}, "charge_e": 1.44, "volume_Å³": 14.0, "moment_μB": 0.0}, "jump_Å": 1.89, "neighbours_left_behind": 7, "other_atoms_that_moved_over_1_Å": ["W 2.2", "W 2.1", "Ni 1.9", "Ni 1.2"], "band": [[0.0, 0.0], [0.0, 0.22], [0.1, 0.72], [0.1, 0.95], [0.4, 1.96], [0.5, 2.57], [0.5, 2.72], [0.5, 2.67], [0.6, 2.57], [1.2, 2.76], [1.9, 2.62]], "other_bands'_tops_eV": ["3.33 (unfinished)"], "moved_with_spin": false, "rise_in_the_cell's_pressure_from_start_to_top_GPa": 1.63}}, {"cell": 2, "took_the_site_of_a_host_atom": "Ni", "solution_energy_eV": {"r²SCAN": -0.9, "PBEsol": -0.97, "RPBE": -0.82}, "barrier_eV": {"r²SCAN": 3.06, "PBEsol": 3.2, "RPBE": 2.89}, "top_over_the_element_eV": {"r²SCAN": 2.16, "PBEsol": 2.23, "RPBE": 2.07}, "end_over_start_eV": {"r²SCAN": 0.48, "PBEsol": 0.53, "RPBE": 0.41}, "log10_of_the_hop's_rate_per_s": {"100 °C": {"r²SCAN": -28.4, "PBEsol": -30.3, "RPBE": -26.1, "spread": 4.2}, "400 °C": {"r²SCAN": -9.8, "PBEsol": -10.8, "RPBE": -8.5, "spread": 2.3}}, "in_r²SCAN": {"start's_distance_from_the_void_Å": 1.3, "at_the_start": {"neighbours": {"Ni": {"count": 6, "shortest_Å": 2.42, "mean_Å": 2.67}, "W": {"count": 10, "shortest_Å": 2.73, "mean_Å": 3.11}}, "charge_e": 1.45, "volume_Å³": 12.2, "moment_μB": 0.0, "atoms_near": "Ni -1.77 0.15 1.65; Ni -1.76 -1.94 -0.20; Ni -2.51 0.31 -0.74; Ni -0.84 1.82 -1.76; Ni 0.49 -2.55 0.76; W 0.50 1.58 2.16; W 1.45 0.47 -2.32; W 2.52 -1.16 0.13; W -1.09 -0.58 -2.58; Ni 2.65 1.35 0.17; W -1.65 2.54 0.50; W 0.46 -2.52 -1.71; W 0.86 -1.10 2.84; W 0.98 3.01 -0.30"}, "host_atoms_displaced_over_1_Å_at_the_start": {"Ni": 1}, "rise_in_the_cell's_pressure_on_insertion_GPa": 3.61, "estimated_change_at_a_relaxed_volume_eV": {"solution_energy": -0.19, "barrier": -0.28}, "at_the_top": {"neighbours": {"Ni": {"count": 7, "shortest_Å": 2.64, "mean_Å": 2.9}, "W": {"count": 9, "shortest_Å": 2.79, "mean_Å": 3.19}}, "charge_e": 1.55, "volume_Å³": 13.7, "moment_μB": 0.0, "atoms_near": "Ni -1.54 1.69 -1.31; Ni 2.31 1.29 0.72; Ni -1.64 -0.26 2.22; W 2.21 -1.46 0.88; Ni -2.79 0.18 0.29; Ni -0.12 -2.39 1.50; W -0.01 -1.44 -2.44; W 0.13 1.37 2.53; W -2.32 -0.63 -1.81; W 0.51 2.96 0.27; Ni -2.19 -2.12 0.31; W -2.03 2.43 0.99; Ni 3.24 -0.11 -1.02; W -0.09 -3.34 -0.66; Ni 2.19 -2.18 -1.62"}, "moving_most_across_the_top": "W, 2.8 Å from the guest", "at_the_end": {"neighbours": {"Ni": {"count": 7, "shortest_Å": 2.55, "mean_Å": 2.77}, "W": {"count": 8, "shortest_Å": 2.75, "mean_Å": 2.97}}, "charge_e": 1.52, "volume_Å³": 12.4, "moment_μB": 0.0}, "jump_Å": 2.47, "neighbours_left_behind": 9, "other_atoms_that_moved_over_1_Å": ["W 3.0", "Ni 2.4", "W 2.1"], "band": [[0.0, 0.0], [0.1, 0.25], [0.4, 0.78], [0.5, 2.02], [0.7, 3.08], [0.8, 2.57], [1.4, 2.69], [2.0, 2.37], [2.2, 2.23], [2.3, 1.08], [2.5, 0.54]], "other_bands'_tops_eV": ["3.37"], "moved_with_spin": false, "rise_in_the_cell's_pressure_from_start_to_top_GPa": 2.08}}, {"cell": 2, "took_the_site_of_a_host_atom": "W", "solution_energy_eV": {"r²SCAN": -1.16, "PBEsol": -1.12, "RPBE": -1.23}, "barrier_eV": {"r²SCAN": 3.95, "PBEsol": 3.92, "RPBE": 3.49}, "top_over_the_element_eV": {"r²SCAN": 2.79, "PBEsol": 2.8, "RPBE": 2.26}, "end_over_start_eV": {"r²SCAN": 1.26, "PBEsol": 1.22, "RPBE": 1.13}, "log10_of_the_hop's_rate_per_s": {"100 °C": {"r²SCAN": -40.4, "PBEsol": -40.0, "RPBE": -34.3, "spread": 6.1}, "400 °C": {"r²SCAN": -16.4, "PBEsol": -16.2, "RPBE": -13.0, "spread": 3.4}}, "in_r²SCAN": {"start's_distance_from_the_void_Å": 2.0, "at_the_start": {"neighbours": {"Ni": {"count": 11, "shortest_Å": 2.55, "mean_Å": 2.78}, "W": {"count": 5, "shortest_Å": 2.88, "mean_Å": 3.19}}, "charge_e": 1.63, "volume_Å³": 12.5, "moment_μB": 0.0, "atoms_near": "Ni -1.08 -0.96 2.10; Ni -0.07 2.34 -1.04; Ni 0.57 0.32 -2.49; Ni -2.53 -0.49 0.22; Ni 2.24 0.09 1.33; Ni -1.08 -2.52 0.08; Ni 1.37 -2.29 0.68; W 0.85 2.40 1.35; Ni 2.49 -0.95 -1.15; Ni 2.35 1.60 -0.63; W 0.46 -2.19 -1.89; Ni -1.81 -0.91 -2.19; W -2.01 2.44 0.65; W -2.52 1.39 -1.79; Ni -1.17 1.56 2.78; W 1.19 -1.34 3.05"}, "host_atoms_displaced_over_1_Å_at_the_start": {"Ni": 3, "W": 2}, "rise_in_the_cell's_pressure_on_insertion_GPa": 4.16, "estimated_change_at_a_relaxed_volume_eV": {"solution_energy": -0.26, "barrier": -0.26}, "at_the_top": {"neighbours": {"Ni": {"count": 12, "shortest_Å": 2.46, "mean_Å": 2.78}, "W": {"count": 4, "shortest_Å": 2.8, "mean_Å": 3.2}}, "charge_e": 1.6, "volume_Å³": 12.5, "moment_μB": 0.0}, "moving_most_across_the_top": "Ni, 2.5 Å from the guest", "at_the_end": {"neighbours": {"Ni": {"count": 10, "shortest_Å": 2.5, "mean_Å": 2.75}, "W": {"count": 5, "shortest_Å": 2.76, "mean_Å": 2.96}}, "charge_e": 1.51, "volume_Å³": 12.1, "moment_μB": 0.0}, "jump_Å": 2.67, "neighbours_left_behind": 9, "other_atoms_that_moved_over_1_Å": ["Ni 2.4"], "band": [[0.0, 0.0], [0.4, 1.43], [0.5, 3.28], [0.3, 3.95], [0.2, 2.9], [0.7, 2.48], [0.8, 2.03], [0.9, 1.59], [1.8, 2.39], [2.4, 1.87], [2.7, 1.24]], "other_bands'_tops_eV": ["4.16 (unfinished)", "4.20 (unfinished)", "4.63 (unfinished)"], "moved_with_spin": false, "rise_in_the_cell's_pressure_from_start_to_top_GPa": 1.78}}, {"cell": 3, "took_the_site_of_a_host_atom": "Ni", "barrier_eV": {"PBEsol": 1.06, "RPBE": 0.94}, "end_over_start_eV": {"PBEsol": 0.54, "RPBE": 0.48}, "log10_of_the_hop's_rate_per_s": {"100 °C": {"r²SCAN": -0.4, "PBEsol": -1.4, "RPBE": 0.2, "spread": 1.6}, "400 °C": {"r²SCAN": 5.8, "PBEsol": 5.2, "RPBE": 6.1, "spread": 0.9}}, "in_r²SCAN": {"start's_distance_from_the_void_Å": 2.0, "at_the_start": {"neighbours": {"Ni": {"count": 9, "shortest_Å": 2.51, "mean_Å": 2.92}, "W": {"count": 7, "shortest_Å": 2.74, "mean_Å": 2.89}}, "charge_e": 1.42, "volume_Å³": 12.4, "moment_μB": 0.0}, "host_atoms_displaced_over_1_Å_at_the_start": {"Ni": 4}, "rise_in_the_cell's_pressure_on_insertion_GPa": 4.88, "estimated_change_at_a_relaxed_volume_eV": {"solution_energy": -0.35, "barrier": -0.07}, "at_the_top": {"neighbours": {"Ni": {"count": 8, "shortest_Å": 2.48, "mean_Å": 2.83}, "W": {"count": 7, "shortest_Å": 2.72, "mean_Å": 2.96}}, "charge_e": 1.44, "volume_Å³": 12.5, "moment_μB": 0.0}, "moving_most_across_the_top": "the guest", "at_the_end": {"neighbours": {"Ni": {"count": 8, "shortest_Å": 2.43, "mean_Å": 2.76}, "W": {"count": 8, "shortest_Å": 2.87, "mean_Å": 3.1}}, "charge_e": 1.53, "volume_Å³": 12.4, "moment_μB": 0.0}, "jump_Å": 2.15, "neighbours_left_behind": 6, "other_atoms_that_moved_over_1_Å": ["Ni 3.0", "W 2.0", "W 1.9", "W 1.8", "Ni 1.6", "Ni 1.3", "Ni 1.1"], "band": [[0.0, 0.0], [0.3, 0.51], [0.9, 1.04], [1.3, 0.97], [1.5, 0.67], [1.6, 0.7], [1.7, 0.39], [1.9, 0.12], [2.1, 0.41], [2.2, 0.48], [2.1, 0.47]], "band's_warnings": ["neb_end_point"], "other_bands'_tops_eV": ["1.95 (unfinished)", "2.96 (unfinished)"], "moved_with_spin": false, "rise_in_the_cell's_pressure_from_start_to_top_GPa": 0.45}}, {"cell": 3, "took_the_site_of_a_host_atom": "Ni", "solution_energy_eV": {"r²SCAN": -0.78, "PBEsol": -0.67, "RPBE": -0.62}, "barrier_eV": {"r²SCAN": 2.76, "PBEsol": 2.65, "RPBE": 2.42}, "top_over_the_element_eV": {"r²SCAN": 1.98, "PBEsol": 1.98, "RPBE": 1.8}, "end_over_start_eV": {"r²SCAN": 1.27, "PBEsol": 1.3, "RPBE": 1.07}, "log10_of_the_hop's_rate_per_s": {"100 °C": {"r²SCAN": -24.3, "PBEsol": -22.9, "RPBE": -19.8, "spread": 4.5}, "400 °C": {"r²SCAN": -7.5, "PBEsol": -6.7, "RPBE": -5.0, "spread": 2.5}}, "in_r²SCAN": {"start's_distance_from_the_void_Å": 1.5, "at_the_start": {"neighbours": {"Ni": {"count": 9, "shortest_Å": 2.51, "mean_Å": 2.71}, "W": {"count": 7, "shortest_Å": 2.9, "mean_Å": 3.12}}, "charge_e": 1.59, "volume_Å³": 12.2, "moment_μB": 0.0}, "host_atoms_displaced_over_1_Å_at_the_start": {"Ni": 2}, "rise_in_the_cell's_pressure_on_insertion_GPa": 4.23, "estimated_change_at_a_relaxed_volume_eV": {"solution_energy": -0.26, "barrier": -0.08}, "at_the_top": {"neighbours": {"Ni": {"count": 7, "shortest_Å": 2.3, "mean_Å": 2.69}, "W": {"count": 7, "shortest_Å": 2.56, "mean_Å": 3.07}}, "charge_e": 1.27, "volume_Å³": 12.6, "moment_μB": 0.0}, "moving_most_across_the_top": "Ni, 2.3 Å from the guest", "at_the_end": {"neighbours": {"Ni": {"count": 8, "shortest_Å": 2.53, "mean_Å": 2.8}, "W": {"count": 8, "shortest_Å": 2.72, "mean_Å": 3.05}}, "charge_e": 1.48, "volume_Å³": 12.5, "moment_μB": 0.0}, "jump_Å": 2.58, "neighbours_left_behind": 7, "other_atoms_that_moved_over_1_Å": ["Ni 2.6", "W 2.4", "Ni 2.1", "Ni 2.0", "W 1.1"], "band": [[0.0, 0.0], [0.4, 1.03], [0.8, 2.3], [1.4, 2.92], [1.7, 2.68], [1.8, 2.61], [2.0, 2.35], [2.1, 2.3], [2.2, 2.26], [2.5, 1.93], [2.6, 1.35]], "other_bands'_tops_eV": ["3.14", "3.60"], "moved_with_spin": false, "rise_in_the_cell's_pressure_from_start_to_top_GPa": 0.64}}], "run_times": ["a search for paths on the learned potential PET-MAD-S 1.6 (101 atoms): 5,134 s on 16 vCPUs (AMD EPYC).", "r²SCAN relaxations and elastic bands in our DFT code, for a guest in a void, 14 runs (101 atoms): 23 to 73 s each on one H100.", "searches for saddles and their ends with a learned potential, and not DFT, 7 runs (101 atoms): 2 to 51 s each on one shared H100.", "searches for lower electronic states, and single points in r²SCAN, PBEsol and RPBE, in our DFT code, 7 runs (100 to 101 atoms): 49 to 147 s each on one H100.", "a search for paths on the learned potential PET-MAD-S 1.6 (101 atoms): 2,132 s on 4 vCPUs (AMD EPYC).", "r²SCAN relaxation of an element's crystal in our DFT code (2 atoms): 15 s on 8 vCPUs (AMD EPYC).", "PBEsol relaxation of an element's crystal in our DFT code (2 atoms): 10 s on 8 vCPUs (AMD EPYC).", "RPBE relaxation of an element's crystal in our DFT code (2 atoms): 11 s on 8 vCPUs (AMD EPYC).", "searches for lower electronic states, and single points in r²SCAN, PBEsol and RPBE, in our DFT code, 2 runs (100 atoms): 46 to 49 s each on one H200."]}